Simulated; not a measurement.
{"formula": "CdTh(AsO4)2", "space_group": "I-4m2", "property": "Bader charges", "method": {"name": "r²SCAN, with Bader's analysis of the density", "program": "our DFT code", "known_error": "In our tests on over 100 crystals, our DFT code's and VASP's mean charges of an element differed by 0.01 e in the median, and by about 0.3 e at most, in perchlorates, where our DFT code's match a calculation with all the electrons."}, "notes": ["Sites are numbered by element in the order of the structure's list, and are given only where an element's atoms differ by 0.05 e or more.", "A Bader charge is not an oxidation state: in a salt it's usually smaller, and in an alloy it also counts how the atoms share the space.", "Our own script averages the atoms' charges, and gives any maximum of the density on a bond between two like atoms of a non-metal or metalloid to those atoms.", "The values leave out spin–orbit coupling.", "The remaining notes are on the crystal's structure and ground state.", "The gap in r²SCAN is typically 20 to 30% too narrow, by our tests."], "caution": "The crystal's structure or ground state is in some doubt; see the notes after the results.", "structure": {"cell": {"a": 7.178, "c": 6.433}, "sites": [["Cd", "2a", 0, 0, 0], ["Th", "2c", 0, 0.5, 0.25], ["As", "2b", 0, 0, 0.5], ["As", "2d", 0, 0.5, 0.75], ["O", "8i", 0.1815, 0, 0.666], ["O", "8i", 0.3204, 0, 0.0788]], "relaxed_in": "r²SCAN", "starting_structure": "a calculated one from the Alexandria database"}, "values": {"mean_charges_e": {"Cd": 1.48, "Th": 2.92, "As": 2.84, "O": -1.26}, "charges_of_unlike_sites_e": {"As1": 2.87, "As2": 2.8}, "mean_basin_volumes_Å3": {"Cd": 13.7, "Th": 16.8, "As": 7.7, "O": 15.0}}, "ground_state": {"method": "r²SCAN", "program": "our DFT code", "energy_above_hull_meV_per_atom": 6, "magnetic_order": "none"}, "notes_on_the_results": {"notes": ["The remaining notes are on the crystal's structure and ground state.", "The crystal lies 6 meV per atom above another structure of this formula, one from our own calculations in space group I-4."]}, "run_times": {"this_property": ["Our DFT code, r²SCAN single point with Bader charges (12 atoms, 6×6×6 k-mesh): 18 s on 4 vCPUs (Intel Xeon)."]}}